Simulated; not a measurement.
{"formula": "NaMn3I8", "space_group": "R-3m", "property": "magnetic ground state among collinear orders", "method": {"name": "r²SCAN+U+rVV10 (U = 1.7 eV on Mn)", "program": "dft", "known_error": "On oxides and halides with a U in our tests, it told rightly whether a magnet has a net moment or is an antiferromagnet in 158 of 184, missed measured ordered moments by 0.3 μB on average, and gave an order to 10 of 11 that really have none. Its competing phases and elements may have used any of our builds. Put on one zero, their energies agreed within 0.13 meV per atom in nine of ten, but about one magnetic run in fifty ended in another state."}, "notes": ["The moments are spins alone, and a site's is that within a sphere whose radius is about 0.4 of its atom's shortest bond.", "A label such as I2 counts that element's sites, in the structure's order.", "The values with spin–orbit coupling rest on a further run, with no atom moved and the spins started along c. All the others leave it out.", "The polarisation is averaged over about 0.1 eV."], "caution": "Some of these results are doubtful; see the notes after them.", "structure": {"cell": {"a": 8.361, "c": 20.206}, "sites": [["Na", "3a", 0, 0, 0], ["Mn", "9e", 0.5, 0, 0], ["I", "6c", 0, 0, 0.2489], ["I", "18h", 0.1579, 0.8421, 0.5844]], "relaxed_in": "r²SCAN+U+rVV10 (U = 1.7 eV on Mn)", "starting_structure": "a calculated one from the Alexandria database"}, "values": {"magnetic_order": "ferromagnetic", "kind_of_order_is_decided_in_this_method": true, "net_moment_μB_per_formula_unit": 14.0, "magnetisation_T": 0.4, "site_moments_μB": {"Mn": 4.56, "I2": -0.04}, "spin_polarisation_at_fermi_level_percent": 100, "whole_band_gap_of_the_insulating_spin_eV": 3.1, "with_spin_orbit": {"sizes_of_spin_moments_μB": {"Mn": 4.57}, "net_spin_moment_μB_per_formula_unit": 14.14}, "without_it_on_the_same_k_points": {"sizes_of_spin_moments_μB": {"Mn": 4.56}, "net_spin_moment_μB_per_formula_unit": 14.0}, "list_of_orders": [{"order": "parallel spins", "energy_meV_per_magnetic_atom": 0}, {"order": "spins opposed in none of the Mn–Mn pairs at 4.18 Å, half at 7.15 Å and none at 7.24 Å", "energy_meV_per_magnetic_atom": 13.9}, {"order": "spins opposed in 2/3 of the Mn–Mn pairs at 4.18 Å, 2/3 at 7.15 Å and 2/3 at 7.24 Å", "energy_meV_per_magnetic_atom": 19.3}, {"order": "spins opposed in 1/3 of the Mn–Mn pairs at 4.18 Å, 1/3 at 7.15 Å and 2/3 at 7.24 Å", "energy_meV_per_magnetic_atom": 20}]}, "ground_state": {"method": "r²SCAN+U+rVV10", "program": "dft", "energy_above_hull_meV_per_atom": 54}, "notes_on_the_results": {"notes": ["By their coarse meshes of k-points, the list's energies can be several meV off.", "This is the lowest state found from 12 collinear starts. The list's distances and energies, per Mn, are from rougher runs with fewer k-points, on the structure relaxed from parallel spins. With the two compared states relaxed and with the full k-points, the best other state of short period (spins opposed in 2/3 of the pairs at 4.18 Å, 2/3 at 7.15 Å and 2/3 at 7.24 Å) lies 11.8 meV per Mn higher. An order that turns over less often, as with two layers up and two down, or unevenly, as with one spin in four, lies closer to parallel spins, at +10.1 meV per Mn with the full k-points, but isn't counted as the best other state. The list leaves out further states, from +22 up.", "The best other state, which lay at +19.3 meV per Mn in the rougher runs, has relaxed into a structure that differs from the ground state's by a strain of up to 2.1% and shifts of up to 0.06 Å. A start with parallel spins that is relaxed from there reaches no clearly lower form.", "The electrons with a U may settle in several states, and this is the lowest that a search found in this cell.", "The ground state's Fermi level lies about 0.1 eV below a gap of about 2.7 eV, with 1 hole between them for every 12 atoms. It is a half-metal, with its gap in the minority spin.", "The crystal comes out as a metal with its U, which suits insulators: a U favours moments, and an order of charges or orbitals that would open a gap can be missed."]}}